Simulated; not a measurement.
{"material": "GaN with Lu on 8.33% of the cation sites, stress-free", "wanted": "its permittivity, stiffness and piezoelectric constants", "series": ["GaN with 4 X on cation sites, in a cell of 48 formula units, stress-free: the element X changes", "Wurtzites with 4 Lu on cation sites, in a cell of 48 formula units, stress-free: the host changes", "GaN with n Lu on cation sites, in a cell of 48 formula units, stress-free: the number n changes"], "method": "Plane-wave PAW DFT in our DFT code, at 0 K, in a neutral periodic cell of 48 formula units, Ga44Lu4N48, with a smooth cutoff centred at 570 eV (510 in HSE06). Structures were searched with the learned potential PET-MAD, and relaxed on the forces of r²SCAN+rVV10. The cations are in one fixed quasi-random arrangement. The cell's a and c are relaxed, and it keeps its hexagonal shape. Values in r²SCAN, PBEsol, LDA and HSE06 are each relaxed again in that functional, on its own lattice. Gaps are between the last filled and the first empty level on four k-points that include Γ, after a search for lower electronic states. Optical permittivities and Born charges are by perturbation theory, on k-points that our DFT code refines. The ions' harmonic response, the stiffness and the Berry phases are by finite differences on a shifted 2×2×2 k-mesh, and in HSE06 on those four points.", "definitions": "Permittivities are relative and at fixed strain, stiffnesses are at fixed field, and piezoelectric constants are the proper ones. All are those of one domain, with no part from moving walls, hopping defects or a change of phase. Axis 3 is c, from a cation to the anion that it bonds along c, and the tensors are averaged about it. d33f = e33/C33 and e31f = e31 − e33·C13/C33 are a clamped film's, kt² = e33²/(e33² + ε₀·ε33·C33), and the sound speed is the longitudinal one at open circuit. The effective polar frequency is that at which one vibration with all the Born charges' strength would give the ions' part of the permittivity. The shifts are means along axis 3, for a field or a strain along it, and linearity is tested only there. Coordinations are Hoppe's effective ones.", "known_errors": ["Mean errors of r²SCAN+rVV10 against measurements at room temperature, with marks that were set beforehand: undoped wurtzites' stiffness, 5% on 15 values (mark 10%); undoped wurtzites' piezoelectric constants, 17% on 6 values (mark 20%); undoped wurtzites' static permittivity, 8% on 5 values (mark 15%); d33 in wurtzite alloys other than AlScN, 57% on 4 values (mark 30%), which misses; their gain in d33, 37% on 6 changes with doping (mark 50%); wurtzites' optical permittivity, 12% on 11 values (mark 10%) and 37% on 5 changes with doping (mark 50%), which misses.", "For GaN alone, the sizes were off by these amounts: static permittivity +0 to +1% (2 values); stiffness −2 to +5% (5 values); optical permittivity +1% (1 value).", "Most alloys' measured values are films' or resonators', and laboratories differ by up to about half, so that error may not all be the method's. Strained films, GaN's piezoelectric constants and hosts other than AlN, GaN and ZnO weren't checked against measurements.", "Against denser k-meshes, in three alloys, the semilocal permittivities, stiffnesses and e33 moved by 0.2% at most, and the shears' e by under 2%.", "In 8 polar cells VASP, along our DFT code's patterns of shifts, differed on average by 12.6% in the ions' part of ε33, 1.2% in e33 and 0.3% in C33.", "In 12 nitride alloys, the standard deviation between two or three quasi-random arrangements was 0 to 8% in e33, 1 to 12% in d33f and 0 to 5% in ε33."], "phases": {"wurtzite": {"static_permittivity_33": {"r²SCAN+rVV10": 11.11, "r²SCAN": 11.2, "PBEsol": 11.76, "LDA": 11.28, "HSE06": 10.88}, "static_permittivity_11": {"r²SCAN+rVV10": 9.82, "r²SCAN": 9.89, "PBEsol": 10.4, "LDA": 10.01, "HSE06": 9.54}, "optical_permittivity_33": {"r²SCAN+rVV10": 5.69, "r²SCAN": 5.68, "PBEsol": 6.19, "LDA": 6.0, "HSE06": 5.34}, "optical_permittivity_11": {"r²SCAN+rVV10": 5.52, "r²SCAN": 5.51, "PBEsol": 6.0, "LDA": 5.83, "HSE06": 5.2}, "e33_C_per_m2": {"r²SCAN+rVV10": 1.03, "r²SCAN": 0.97, "PBEsol": 0.98, "LDA": 1.05, "HSE06": 1.02}, "e31_C_per_m2": {"r²SCAN+rVV10": -0.49, "r²SCAN": -0.45, "PBEsol": -0.47, "LDA": -0.5, "HSE06": -0.46}, "e15_C_per_m2": {"r²SCAN+rVV10": -0.3, "r²SCAN": -0.27, "PBEsol": -0.28, "LDA": -0.31, "HSE06": -0.28}, "d33_pm_per_V": {"r²SCAN+rVV10": 4.3, "r²SCAN": 4.0, "PBEsol": 4.4, "LDA": 4.4, "HSE06": 4.3}, "d31_pm_per_V": {"r²SCAN+rVV10": -2.1, "r²SCAN": -1.9, "PBEsol": -2.1, "LDA": -2.1, "HSE06": -2.0}, "d15_pm_per_V": {"r²SCAN+rVV10": -3.4, "r²SCAN": -3.1, "PBEsol": -3.4, "LDA": -3.5, "HSE06": -3.1}, "d33f_pm_per_V": {"r²SCAN+rVV10": 3.03, "r²SCAN": 2.85, "PBEsol": 3.04, "LDA": 3.03, "HSE06": 3.02}, "e31f_C_per_m2": {"r²SCAN+rVV10": -0.82, "r²SCAN": -0.75, "PBEsol": -0.78, "LDA": -0.84, "HSE06": -0.79}, "thickness_coupling_kt2_percent": {"r²SCAN+rVV10": 3.1, "r²SCAN": 2.7, "PBEsol": 2.8, "LDA": 3.1, "HSE06": 3.1}, "C33_GPa": {"r²SCAN+rVV10": 342, "r²SCAN": 339, "PBEsol": 324, "LDA": 346, "HSE06": 339}, "C11_GPa": {"r²SCAN+rVV10": 330, "r²SCAN": 327, "PBEsol": 312, "LDA": 332, "HSE06": 333}, "C12_GPa": {"r²SCAN+rVV10": 137, "r²SCAN": 132, "PBEsol": 128, "LDA": 139, "HSE06": 133}, "C13_GPa": {"r²SCAN+rVV10": 109, "r²SCAN": 106, "PBEsol": 104, "LDA": 112, "HSE06": 107}, "C44_GPa": {"r²SCAN+rVV10": 88, "r²SCAN": 89, "PBEsol": 83, "LDA": 87, "HSE06": 92}, "sound_speed_along_c_km_per_s": {"r²SCAN+rVV10": 7.33, "r²SCAN": 7.3, "PBEsol": 7.14, "LDA": 7.28, "HSE06": 7.33}, "gap_eV": {"r²SCAN+rVV10": 2.41, "r²SCAN": 2.4, "PBEsol": 1.95, "LDA": 2.19, "HSE06": 3.21}, "lattice_constants_A": {"r²SCAN+rVV10": [3.221, 5.204], "r²SCAN": [3.228, 5.216], "PBEsol": [3.226, 5.214], "LDA": [3.195, 5.168], "HSE06": [3.231, 5.21]}, "what_explains_them_in_r²SCAN+rVV10": {"c_over_a": 1.616, "mean_u": 0.3788, "least_and_most_buckling_of_a_column_A": [0.52, 0.67], "volume_per_cation_site_A3": 23.38, "density_g_per_cm3": 6.569, "by_element": {"Ga": {"coordination": 4.0, "bond_A": 1.951, "bader_charge_e": 1.66, "born_charge_11_33_e": [2.65, 2.78], "shift_against_N_pm_per_MV_per_cm": 0.24, "shift_against_N_pm_per_percent_of_strain": 0.79}, "Lu": {"coordination": 4.0, "bond_A": 2.144, "bader_charge_e": 1.96, "born_charge_11_33_e": [2.81, 3.15], "shift_against_N_pm_per_MV_per_cm": 0.35, "shift_against_N_pm_per_percent_of_strain": 2.93}, "N": {"coordination": 3.9, "bond_A": 1.959, "bader_charge_e": -1.68, "born_charge_11_33_e": [-2.67, -2.81]}}, "largest_shear_stress_that_the_held_shape_leaves_GPa": 0.2, "effective_polar_frequency_11_33_per_cm": [544, 510], "ions'_part_of_the_permittivity_33": {"linear": 5.43, "between fields of ±1 MV/cm": 5.43}, "with_the_ions_clamped": {"e33_C_per_m2": -0.86, "C33_GPa": 431}, "ions'_part_of_e33_C_per_m2": {"linear": 1.9, "between strains of ±0.5%": 1.9}}}}, "changes": {"from": "GaN, stress-free", "the wurtzite phase's static permittivity along c": {"r²SCAN+rVV10": 0.57, "r²SCAN": 0.57, "PBEsol": 0.57, "LDA": 0.58, "HSE06": 0.6, "methods_agree_on_the_sign": "yes"}, "the wurtzite phase's e33, in C/m²": {"r²SCAN+rVV10": 0.24, "r²SCAN": 0.24, "PBEsol": 0.23, "LDA": 0.24, "HSE06": 0.25, "methods_agree_on_the_sign": "yes"}, "the wurtzite phase's d33 with its plane clamped, in pm/V": {"r²SCAN+rVV10": 1.07, "r²SCAN": 1.03, "PBEsol": 1.08, "LDA": 1.05, "HSE06": 1.1, "methods_agree_on_the_sign": "yes"}, "the wurtzite phase's thickness coupling kt², in %": {"r²SCAN+rVV10": 1.5, "r²SCAN": 1.3, "PBEsol": 1.3, "LDA": 1.4, "HSE06": 1.5, "methods_agree_on_the_sign": "yes"}, "the wurtzite phase's C33, in GPa": {"r²SCAN+rVV10": -62, "r²SCAN": -60, "PBEsol": -58, "LDA": -63, "HSE06": -62, "methods_agree_on_the_sign": "yes"}}, "r²SCAN+rVV10_structure_of_the_wurtzite_phase": {"cell_A": [[9.663, 0.0, 0.0], [0.0, 11.158, 0.0], [0.0, 0.0, 10.408]], "fractional_positions": {"Ga": "0.9993 0.0017 0.0002; 0.1653 0.2503 0.9990; 0.0013 0.1668 0.2507; 0.1596 0.4151 0.2473; 0.9951 0.9997 0.5006; 0.1611 0.2514 0.5005; 0.9998 0.1671 0.7498; 0.1637 0.4180 0.7530; 0.9986 0.5005 0.9999; 0.1647 0.7496 0.0000; 0.0022 0.6671 0.2505; 0.1609 0.9156 0.2467; 0.9943 0.4986 0.5010; 0.1600 0.7529 0.5005; 0.0004 0.6656 0.7497; 0.1633 0.9163 0.7549; 0.3323 0.0001 0.0023; 0.5004 0.2474 0.0039; 0.3302 0.1709 0.2478; 0.5048 0.4095 0.2497; 0.5055 0.2457 0.4969; 0.3313 0.1622 0.7531; 0.3316 0.5012 0.0079; 0.4965 0.7521 0.9960; 0.3296 0.6756 0.2483; 0.5013 0.9195 0.2465; 0.5047 0.7530 0.5048; 0.3288 0.6699 0.7518; 0.5009 0.9172 0.7538; 0.6682 0.0003 0.9998; 0.8339 0.2490 0.0002; 0.6692 0.1644 0.2500; 0.8359 0.4113 0.2506; 0.6731 0.9980 0.4999; 0.8336 0.2489 0.4999; 0.6688 0.1609 0.7495; 0.8380 0.4157 0.7511; 0.6686 0.4965 0.0011; 0.8380 0.7527 0.9977; 0.8376 0.9201 0.2499; 0.6757 0.4994 0.5028; 0.8349 0.7506 0.5039; 0.6710 0.6696 0.7519; 0.8357 0.9174 0.7508", "Lu": "0.3329 0.9999 0.4944; 0.5003 0.4134 0.7491; 0.3299 0.5032 0.4842; 0.6669 0.6681 0.2458", "N": "0.0004 0.0039 0.1870; 0.1644 0.2510 0.1858; 0.9985 0.1644 0.4395; 0.1456 0.4099 0.4321; 0.0002 0.0014 0.6895; 0.1671 0.2506 0.6904; 0.9999 0.1670 0.9376; 0.1663 0.4175 0.9424; 0.9970 0.5013 0.1873; 0.1637 0.7500 0.1865; 0.9980 0.6639 0.4398; 0.1479 0.9120 0.4322; 0.0002 0.4995 0.6895; 0.1635 0.7526 0.6895; 0.0005 0.6657 0.9371; 0.1651 0.9165 0.9429; 0.3304 0.0023 0.1940; 0.5009 0.2447 0.1903; 0.3311 0.1840 0.4330; 0.5189 0.4098 0.4394; 0.3306 0.9961 0.7016; 0.5000 0.2304 0.6832; 0.3327 0.1669 0.9417; 0.4972 0.4159 0.9552; 0.3332 0.5013 0.2012; 0.4855 0.7593 0.1800; 0.3331 0.6898 0.4345; 0.5186 0.9117 0.4327; 0.3195 0.5077 0.6903; 0.4999 0.7503 0.6940; 0.3311 0.6663 0.9403; 0.5005 0.9191 0.9409; 0.6693 0.9997 0.1871; 0.8354 0.2468 0.1885; 0.6709 0.1626 0.4376; 0.8342 0.4137 0.4383; 0.6689 0.9960 0.6889; 0.8327 0.2492 0.6888; 0.6671 0.1667 0.9385; 0.8345 0.4148 0.9386; 0.6699 0.4846 0.1859; 0.8495 0.7592 0.1833; 0.6685 0.6657 0.4524; 0.8346 0.9147 0.4385; 0.6826 0.5067 0.6891; 0.8367 0.7524 0.6919; 0.6676 0.6668 0.9440; 0.8342 0.9184 0.9379"}}, "run_times": ["one phase's search with PET-MAD, and its r²SCAN+rVV10 relaxations in our DFT code (96 atoms): 175 s on 4 vCPUs (AMD EPYC).", "one phase's search with PET-MAD, and its r²SCAN+rVV10 relaxations in our DFT code (96 atoms): 116 s on 8 vCPUs (AMD EPYC).", "r²SCAN+rVV10 relaxations and responses to fields and strains, for 1 phase, in our DFT code (96 atoms): 116 s on one H200.", "the phases relaxed again in r²SCAN, in our DFT code, with steps from PET-MAD (96 atoms): 69 s on 4 vCPUs (AMD EPYC).", "r²SCAN relaxations and responses to fields and strains, for 1 phase, in our DFT code (96 atoms): 89 s on one H100.", "the phases relaxed again in PBEsol, in our DFT code, with steps from PET-MAD (96 atoms): 61 s on 4 vCPUs (AMD EPYC).", "PBEsol relaxations and responses to fields and strains, for 1 phase, in our DFT code (96 atoms): 70 s on one H200.", "the phases relaxed again in LDA, in our DFT code, with steps from PET-MAD (96 atoms): 55 s on 4 vCPUs (AMD EPYC).", "LDA relaxations and responses to fields and strains, for 1 phase, in our DFT code (96 atoms): 65 s on one H200.", "HSE06 relaxations and responses to fields and strains, for 1 phase, in our DFT code (96 atoms): 213 s on one H200."]}